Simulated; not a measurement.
{"formula": "NaI", "space_group": "Fm-3m", "property": "the elastic constants, and the bulk, shear and Young's moduli, in a hybrid", "method": {"name": "small strains in a hybrid, starting from the crystal as relaxed in HSEsol", "program": "dft", "run_in": "HSEsol", "as_run": ["The DFT code strained the relaxed crystal in HSEsol. Its stresses are corrected for a coarse k-mesh by runs of r²SCAN."], "in_general": "The crystal is strained slightly along each independent direction, in the hybrid that relaxed it and its own magnetic order. Each cell's atoms are relaxed on a coarse k-mesh, and r²SCAN's change of stress on a fine one corrects for that, except in a magnetic or correlated insulator, or where a strain nearly closes r²SCAN's gap. The moduli are Hill's means at 0 K. The DFT code relaxes the crystal and each strained cell's atoms, and gives the stresses. Our own scripts combine them and fit the constants."}, "notes": ["The DFT code strained the relaxed crystal in HSEsol. Its stresses are corrected for a coarse k-mesh by runs of r²SCAN."], "values": {"bulk_modulus_in_GPa": 17, "shear_modulus_in_GPa": 10, "Young's_modulus_in_GPa": 24}, "structure": {"cell": {"a": 6.403}, "sites": [["Na", "4a", 0, 0, 0], ["I", "4b", 0.5, 0.5, 0.5]], "relaxed_in": "HSEsol", "starting_structure": "a measured one from the Crystallography Open Database"}, "notes_on_the_results": {"notes": ["Elastic constants in GPa (atoms relaxed under strains of about 1%): C₁₁ = 36.0, C₁₂ = 7.8, C₄₄ = 7.4.", "A polycrystal, by Hill's mean: bulk modulus 17.2 GPa, shear modulus 9.6 GPa, Young's modulus 24.3 GPa, Poisson's ratio 0.27.", "Held at the hybrid's lattice and not its own, and with its atoms relaxed, r²SCAN gives a bulk modulus of 19.5 GPa and a shear modulus of 10.9 GPa."]}, "run_times": {"this_calculation": ["r²SCAN relaxation in a fixed cell for the elastic constants, 3 runs (2 atoms, 7×7×7 k-mesh, 1 step): 3 to 5 s each on 4 vCPUs (AMD EPYC), summing to 12 s.", "HSEsol relaxation in a fixed cell for the elastic constants, 2 runs (2 atoms, 4×4×4 k-mesh, 1 step): 5 to 6 s each on 16 vCPUs (AMD EPYC).", "r²SCAN single point for the elastic constants, 4 runs (2 atoms): from 1 s (4×4×4 k-mesh) to 3 s (7×7×7 k-mesh) on 4 vCPUs (AMD EPYC), summing to 7 s.", "Together these used 4.2 vCPU-minutes."]}}